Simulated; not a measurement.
{"formula": "AgZn2AlO4", "space_group": "I-42m", "property": "orbital make-up of the electronic states", "method": {"name": "r²SCAN, with Löwdin's projections of the states", "program": "our DFT code", "known_error": "In our tests on 61 crystals, our DFT code and VASP agreed within 0.05 eV on a centre and 1 point on a share nine times in ten, but another choice of orbitals often changes a share by 10 to 60% of itself, and typically moves a centre by 0.1 eV, or by 0.3 for an early metal's d and 0.7 for a metal's p."}, "notes": ["Our DFT code projects the states on free atoms' orbitals, made orthogonal by Löwdin's method, and our own script averages over energy, so counts and shares are approximate.", "A shell's centre is the mean energy of the middle 80% of its filled states, over all its element's atoms, and its marks are the means around their 10% and 90% points. Its count includes its share of the bonds, so a formally empty shell has one too.", "What a shell has below the lowest energy that is counted, as in the 2s bands of N, O and F, is left out, so its count can be short.", "In our tests against measurement (in arXiv:1505.05245 and arXiv:2007.11150), r²SCAN put the d states of Zn and Cd 1.6 to 3.2 eV too high.", "Energies are from the valence-band top, and states are counted down to −12 eV, or −17 for Zn 3d. A shell may have gaps between its marks, so its centre is a mean and needn't be a level. Weight in a distant band can pull a mark far out, and the centre too.", "The shares of the highest filled and the lowest empty state are means over any states that are degenerate with them. Those within 0.3 eV can differ, since a flatter band nearby can outweigh that state.", "The remaining notes are on the crystal's structure and ground state.", "r²SCAN puts Cu's and Ag's filled d levels too high, so such a compound's gap is typically 0.8 to 1.5 eV too narrow, and can close."], "caution": "Some of these results are doubtful; see the notes after them.", "structure": {"cell": {"a": 4.816, "c": 8.355}, "sites": [["Ag", "2a", 0, 0, 0], ["Zn", "4d", 0, 0.5, 0.25], ["Al", "2b", 0, 0, 0.5], ["O", "8i", 0.2025, 0.2025, 0.3679]], "relaxed_in": "r²SCAN", "starting_structure": "a calculated one from the Alexandria database"}, "values": {"filled_shells": {"Ag 4d": {"electrons_per_atom": 9.9, "centre_eV": -1.89, "lower_mark_eV": -3.9, "upper_mark_eV": -0.5}, "Zn 3d": {"electrons_per_atom": 9.9, "centre_eV": -5.27, "lower_mark_eV": -6.2, "upper_mark_eV": -3.0}, "Al 3p": {"electrons_per_atom": 0.8, "centre_eV": -4.66, "lower_mark_eV": -6.3, "upper_mark_eV": -1.8}, "O 2p": {"electrons_per_atom": 5.3, "centre_eV": -3.63, "lower_mark_eV": -6.2, "upper_mark_eV": -1.0}}, "shares_within_0.3_eV_of_the_valence_band_top_percent": {"O 2p": 48, "Ag 4d": 47, "Zn 3d": 2, "the rest": 3}, "shares_within_0.3_eV_of_the_conduction_band_bottom_percent": {"O 2p": 8, "Zn 3d": 1, "the rest": 91}, "shares_of_the_highest_filled_state_percent": {"O 2p": 51, "Ag 4d": 45, "Zn 3d": 2, "the rest": 2}, "shares_of_the_lowest_empty_state_percent": {"O 2p": 2, "the rest": 97}}, "ground_state": {"method": "r²SCAN", "program": "our DFT code", "energy_above_hull_meV_per_atom": 91, "magnetic_order": "none"}, "notes_on_the_results": {"notes": ["The rest of the states lies in shells that aren't named, such as most elements' outer s, or in no orbital, as between the atoms. At the conduction-band bottom it is so large that the named shells are a poor description. Most metals' empty p shells aren't projected on, so their neighbours' counts and shares take in part of that weight."]}, "run_times": {"this_property": ["Our DFT code, r²SCAN single point with density of states (8 atoms, 7×7×7 k-mesh, 13×13×13 k-mesh for the density of states): 7 s on 16 vCPUs (AMD EPYC)."]}}